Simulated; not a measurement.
{"formula": "Ag2ZnI4", "space_group": "Pmn2_1", "property": "surface energy and band edges", "of": {"face": "(1 1 0)", "termination": "I, with AgI at 0.35 Å beneath it as cut"}, "method": {"name": "r²SCAN+rVV10 on a slab, with HSE06 for the band edges that are marked so", "program": "dft", "known_error": "In our tests on ten faces, ionisation energies were on average 0.4 eV off in HSE06 and 0.8 in r²SCAN, and up to 1.1 and 1.7 too low (MgO), and seven faces' affinities 0.3 and 0.4 eV off on average, and up to 0.9 and 1.2; the surface energy is untested."}, "notes": ["The cut breaks 4.7 Ag–I (2.82 to 2.83 Å) bonds per nm², for the two new faces together.", "The slab is bare and stoichiometric. A learned potential (PET-OMat) chose its cut and starting positions, from which r²SCAN+rVV10 relaxed it, with its middle held. A reconstruction may have been missed.", "The remaining notes are on the crystal's structure and ground state.", "r²SCAN+rVV10 puts Cu's and Ag's filled d levels too high, so such a compound's gap is typically 1 to 2 eV too narrow, and can close.", "With spin–orbit coupling a gap in r²SCAN+rVV10 is usually too narrow, so it needn't be nearer the real one than the gap without."], "caution": "Some of these results are doubtful; see the notes after them.", "structure": {"cell": {"a": 8.817, "b": 7.617, "c": 7.245}, "sites": [["Ag", "4b", 0.2451, 0.1829, 0], ["Zn", "2a", 0, 0.6758, 0.0072], ["I", "2a", 0, 0.3639, 0.1619], ["I", "2a", 0, 0.6407, 0.6486], ["I", "4b", 0.2525, 0.8264, 0.1117]], "relaxed_in": "r²SCAN+rVV10", "starting_structure": "a calculated one from the Materials Project", "slab": {"atoms": 42, "thickness_A": 17.3, "surface_cell": {"a": 7.25, "b": 11.65, "gamma": 90.0}}}, "values": {"surface_energy_J_per_m2": 0.2, "ionisation_energy_eV": 6.13, "electron_affinity_eV": 3.61, "ionisation_energy_hse06_eV": 6.56, "electron_affinity_hse06_eV": 3.37, "gap_at_face_eV": 2.52, "tensile_surface_stress_averaged_over_directions_N_per_m": 0.1, "outer_atoms_move_out_from_slab_middle_A": {"I": 0.11}}, "ground_state": {"method": "r²SCAN+rVV10", "program": "dft", "energy_above_hull_meV_per_atom": 7, "magnetic_order": "none"}, "notes_on_the_results": {"notes": ["Relaxing moves Ag atoms by up to 1.4 Å, so the values are of a face that has rearranged, and may no longer end as it was cut.", "The values leave out spin–orbit coupling, which takes the crystal's gap from 2.52 to 2.28 eV, and can move both band edges.", "Another cut of this face gives 0.27 J/m²."]}, "run_times": {"this_property": ["The learned potential PET-OMat, first guess at the structure, which DFT may not use (14 atoms): 9 s on 4 vCPUs (AMD EPYC).", "The learned potential PET-OMat, screening and relaxations of candidate slabs, 3 runs (at most 128 atoms): from 53 s (1 face) to 6.9 min (13 faces) on 16 vCPUs (AMD EPYC), summing to 8.9 min.", "r²SCAN+rVV10 relaxation in a fixed cell, 11 runs (cell with vacuum): from 28 s (42 atoms, 6 k-points, 5 steps) to 4.2 min (56 atoms, 6 k-points, 8 steps) on 16 vCPUs, summing to 17 min.", "r²SCAN+rVV10 single point, 11 runs (cell with vacuum): from 33 s (28 atoms, 9 k-points) to 93 s (56 atoms, 6 k-points) on 16 vCPUs (Intel Xeon), summing to 9.1 min.", "r²SCAN+rVV10 single point, 9 runs: from 32 s (14 atoms, 36 k-points) to 91 s (28 atoms, 9 k-points, cell with vacuum) on 4 vCPUs (Intel Xeon), summing to 10 min.", "r²SCAN+rVV10 single point with band energies, 5 runs (42 atoms, cell with vacuum): from 1.9 min (9 k-points, bands at 16 k-points) to 3.4 min (9 k-points, bands at 20 k-points) on 16 vCPUs (Intel Xeon), summing to 13 min.", "r²SCAN+rVV10 single point with band energies, 2 runs (14 atoms, bands at 1 k-point): 35 s (24 k-points) and 41 s (3×3×3 k-mesh) on 4 vCPUs (Intel Xeon).", "HSE06 single point, 5 runs: from 55 s (14 atoms, 24 k-points) to 2.2 min (28 atoms, 4 k-points, cell with vacuum) on 16 vCPUs (Intel Xeon), summing to 9.0 min.", "Together these used 16 vCPU-hours.", "These runs were for 6 cuts of its faces together."]}}